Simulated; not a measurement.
{"formula": "Ag2Ga6Al", "space_group": "R3", "property": "optical response and colour of a metal", "method": {"name": "r²SCAN", "program": "dft", "known_error": "In our tests on 21 metals, its reflectance near 633 nm missed the measured one by 4 percentage points in the median, but by 19 to 28 in copper, TiN and AuAl₂, and in an earlier test by 38 in VN."}, "notes": ["The spectrum is that of independent particles, without local fields or spin–orbit coupling. The free electrons' damping isn't calculated, but taken as 0.1 eV. The transitions between bands are smeared by 0.1 eV, and their lifetimes, which would smooth peaks and dips, are left out.", "A reflectance is a flat surface's at normal incidence, and the colour is that of its mirror reflection in daylight. They and ε are means over polarisations. The film is free-standing and has that mean ε, and the sunlight is AM1.5G. The sphere is far smaller than the wavelength, and a value for a range is a mean over photon energy.", "r²SCAN puts the filled d bands of Ag too high, so any transitions from them begin too low, in a true metal by some tenths of an eV.", "The lowest plasmon is taken as the first energy at which ε₁ rises through zero with an ε₂ under 2, or under 5 if that zero is sharp. The strongest peak of energy loss can lie far higher. Over 8 eV ε₁ often grazes zero, so the plasmon can be many eV wide, and another zero could have counted. Its energy hasn't been tested against measurement."], "values": {"unscreened_plasma_energy_of_free_electrons_eV": 7.14, "least_unscreened_plasma_energy_over_polarisations_eV": 7.07, "polarisation_of_plasmon_and_onset": "none, as they are those of the mean ε", "lowest_plasmon_eV": 13.01, "interband_onset_eV": null, "reflectance_percent": {"450 nm": 84, "550 nm": 83, "633 nm": 84, "650 nm": 84}, "permittivity_at_633_nm": {"ε1": -39, "ε2": 29}, "interband_ε2": {"0.5 eV": 175, "0.75 eV": 128, "1 eV": 80, "1.25 eV": 66, "1.5 eV": 49, "2 eV": 27, "3 eV": 8.8, "5 eV": 2.3}, "plasmonic_quality_−ε1/ε2_at_633_nm": 1.3, "colour_CIELAB": {"L*": 93, "a*": 0, "b*": 0, "C*": 0}, "sunlight_absorbed_by_an_opaque_piece_percent": 16, "daylight_through_a_10_nm_film_percent": 11, "width_of_hyperbolic_range_eV": 0.0, "absorption_of_a_small_sphere_in_water_um2_per_um3": {"400 to 700 nm": 5.2, "700 to 1350 nm": 1.5}, "mean_interband_ε2_from_800_to_2500_nm": 93}, "structure": {"cell": {"a": 7.01, "c": 11.423}, "sites": [["Ag", "3a", 0, 0, 0], ["Ag", "3a", 0, 0, 0.2443], ["Ga", "9b", 0.0209, 0.2696, 0.5936], ["Ga", "9b", 0.0796, 0.6903, 0.0849], ["Al", "3a", 0, 0, 0.7713]], "relaxed_in": "r²SCAN", "starting_structure": "a calculated one from the Alexandria database"}, "ground_state": {"method": "r²SCAN", "program": "dft", "energy_above_hull_meV_per_atom": 119, "magnetic_order": "none"}, "notes_on_the_results": {"notes": ["The free electrons' plasma energy is 7.14 eV (7.2 across c and 7.1 along c). With the transitions between bands, the lowest plasmon lies at 13.01 eV, where the mean ε₁ rises through zero and ε₂, with the free electrons' part, is 0.51.", "The mean ε₂ of the transitions between bands is already over 1 at 0.3 eV, the lowest energy that is looked at, so no onset is given. A clear window, in which it stays under 1 just above the plasmon, is looked for only where the plasmon lies under 5 eV.", "The absorption of a small sphere of it in water has no strong, clear peak between 0.5 and 5 eV, but rises to 101 μm² per μm³ by 5 eV. The sphere's plasmon needs ε₁ near −3.5 and a small ε₂."]}, "run_times": {"this_property": ["r²SCAN single point with independent-particle optics (9 atoms, 400 k-points, 110 bands, k·p interpolation between the k-points): 2.2 min on 4 vCPUs (Intel Xeon)."]}}